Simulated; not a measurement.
{"formula": "VCo2Rh", "space_group": "P4/mmm", "property": "plasma frequency and Fermi velocity", "method": {"name": "r²SCAN", "program": "The DFT code and BoltzTraP2 26.3.1", "known_error": "In our tests on 28 metals, its plasma frequencies missed the measured ones by 13% in the median and were mostly too high, most of all in the magnets Fe and FeSn, at 1.7 and 2.6 times the measured."}, "notes": ["BoltzTraP2 interpolated the bands from 900 irreducible k-points. The sums over the Fermi surface are at 300 K, without spin–orbit coupling. The plasma frequency is Drude's, unscreened. All electrons are taken to have one mean free path λ, which isn't calculated. Correlations that make electrons heavier are left out.", "These are the figures of the magnetic order that is given, and can change much with that order.", "The remaining notes are on the crystal's structure and ground state.", "r²SCAN puts the magnetic metals Cr, Fe and Co too low in energy beside many of their compounds, so one that has been made can seem unstable, most of all where that element is among its competing phases.", "r²SCAN can give a metal moments that are too large, or that the real one lacks, and can choose the wrong order."], "structure": {"cell": {"a": 3.582, "c": 3.757}, "sites": [["V", "1a", 0, 0, 0], ["Co", "2e", 0, 0.5, 0.5], ["Rh", "1c", 0.5, 0.5, 0]], "relaxed_in": "r²SCAN", "starting_structure": "a calculated one from the Alexandria database"}, "values": {"plasma_frequency_eV": 4.36, "rms_fermi_velocity_1e5_m_per_s": 3.91, "resistivity_times_mean_free_path_1e-16_ohm_m2": 11.4, "lowest_plasma_frequency_eV": 4.12, "highest_plasma_frequency_eV": 4.79, "resistivity_times_mean_free_path_along_best_axis_1e-16_ohm_m2": 8.75, "resistivity_times_mean_free_path_along_worst_axis_1e-16_ohm_m2": 13.4, "spin_polarisation_of_current_percent": -61}, "ground_state": {"method": "r²SCAN", "program": "dft", "energy_above_hull_meV_per_atom": 43, "magnetic_order": "ferrimagnetic"}, "notes_on_the_results": {"notes": ["The plasma frequency is 4.12 eV in the ab plane and 4.79 along c, with a root mean square of 4.36.", "The resistivity times λ is 13.4 × 10⁻¹⁶ Ω m² in the ab plane and 8.75 along c, with a harmonic mean of 11.4.", "The mean plasma frequency is 1.92 eV for the majority spin and 3.91 eV for the minority spin, which add in squares. In these sums the two spins have 0.03 and 0.54 states per eV and atom, with root-mean-square velocities of 7.08 and 3.62 × 10⁵ m/s. With one relaxation time, the current's spin polarisation is 61%, in favour of the minority spin."]}, "run_times": {"this_property": ["r²SCAN single point with band energies (4 atoms, 4,056 k-points, bands at 147 k-points, spin-polarised): 39 s on 4 vCPUs (AMD EPYC).", "r²SCAN single point with band energies, 4 runs (4 atoms, 4,056 k-points, spin-polarised): from 12 s (bands at 360 k-points) to 13 s (bands at 320 k-points) on 16 vCPUs (AMD EPYC), summing to 51 s.", "BoltzTraP2, band interpolation and Boltzmann transport, 3 runs (4 atoms): from 10 s (14 bands, 147 irreducible k-points) to 18 s (15 bands, 900 irreducible k-points) on 4 vCPUs (AMD EPYC), summing to 39 s.", "Together these used 19 vCPU-minutes."]}}